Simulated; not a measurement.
{"formula": "RhCu5", "space_group": "R32", "property": "relaxed structure and formation energy", "method": {"name": "r²SCAN", "program": "dft", "known_error": "On alloys and other crystals with few anions or none in our tests, it missed measured formation enthalpies by 0.05 eV per atom and volumes by 1.5% on average. Its competing phases and elements may have used any of our builds. Put on one zero, their energies agreed within 0.13 meV per atom in nine of ten, but about one magnetic run in fifty ended in another state."}, "notes": ["A learned potential took the relaxation's first steps, and DFT finished it. No distortion of lower symmetry was looked for, except any that an order of spins or orbitals brings, so the crystal may be unstable against one.", "The hull is built from a list of measured and predicted phases of these elements, in the same method. Most of those were relaxed by a learned potential and then loosely by DFT, which in a few left the potential's cell as it was.", "In our tests the cohesive energies of 22 transition metals missed by 0.4 eV per atom on average, and a compound carries its elements' errors in proportion.", "The states at the Fermi level are averaged over about 0.1 eV.", "A label such as Cu1 counts that element's sites, in the structure's order.", "The formation energy is relative to fcc Rh and fcc Cu."], "values": {"formation_energy_eV_per_atom": 0.029, "energy_above_hull_meV_per_atom": 29, "cohesive_energy_eV_per_atom": 4.12, "band_gap_eV": 0.0, "states_at_fermi_level_per_eV_per_atom": 0.43, "unenhanced_sommerfeld_coefficient_mJ_per_K2_per_mol_of_atoms": 1.01, "density_g_per_cm3": 9.73, "volume_Å3_per_atom": 11.96, "magnetic_order": "none", "dimensions_of_bonding": 3, "is_polar": false, "nearest_neighbours_Å": {"Cu–Cu": 2.54, "Rh–Cu": 2.56}, "neighbours": {"Rh": "12 Cu (6 at 2.56 and 6 at 2.58 Å) [anticuboctahedron]", "Cu1": "3 Rh at 2.56 Å and 9 Cu (3 at 2.56 and 6 at 2.57 Å) [anticuboctahedron]", "Cu2": "10 Cu (2 at 2.54 and 8 at 2.57 Å) and 2 Rh at 2.58 Å [anticuboctahedron]"}, "lowest_mixture_of_other_formulas": [{"formula": "Cu", "share_of_atoms": 0.833}, {"formula": "Rh", "share_of_atoms": 0.167}], "energy_above_that_mixture_meV_per_atom": 29}, "structure": {"cell": {"a": 4.436, "c": 12.635}, "sites": [["Rh", "3a", 0, 0, 0], ["Cu", "6c", 0, 0, 0.3327], ["Cu", "9e", 0.3312, 0, 0.5]], "relaxed_in": "r²SCAN", "before_relaxation": {"source": "a calculated one, made by putting other elements into a structure from the Materials Project or the Crystallography Open Database and relaxing it with the learned potential PET-OMat", "space_group": "R32", "cell": {"a": 4.486, "c": 12.748}, "sites": [["Rh", "3a", 0, 0, 0], ["Cu", "6c", 0, 0, 0.3329], ["Cu", "9e", 0.3313, 0, 0.5]]}}, "notes_on_the_results": {"notes": ["Another structure of this formula, one from Alexandria in space group C2/m, lies 14 meV per atom below the crystal. That structure has a formation energy of 0.016 eV per atom and 11.9 Å³ per atom, and is listed with 6 atoms in its primitive cell. On its own mesh of k-points, that structure's gap is zero in r²SCAN.", "No lower state came from starting with parallel or opposed spins."]}, "run_times": {"relaxation_and_ground_state": ["The learned potential PET-MAD, first guess at the structure, which DFT may not use (6 atoms): 14 s on 4 vCPUs (AMD EPYC).", "r²SCAN single point, 8 runs: from 14 s (6 atoms, 448 k-points, light settings) to 62 s (12 atoms, 256 k-points, spin-polarised, light settings) on 4 vCPUs (Intel Xeon), summing to 3.4 min.", "r²SCAN single point, 2 runs (12 atoms, spin-polarised, light settings): 21 s (224 k-points) and 34 s (256 k-points) on 16 vCPUs (Intel Xeon).", "r²SCAN relaxation (6 atoms, 675 k-points, 5 steps): 34 s on 4 vCPUs (Intel Xeon).", "r²SCAN single point with band energies (6 atoms, 9×9×9 k-mesh, bands at 360 k-points): 70 s on 4 vCPUs (Intel Xeon).", "Together these used 36 vCPU-minutes."]}}